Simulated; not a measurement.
{"property": "migration barrier, by several methods", "host": "CdTe", "host_structure": "zinc-blende", "defect": "interstitial B", "charge": 1, "unpaired_electrons": 0, "definition": "The highest point of the lowest path that was found on which the guest can travel without end in at least one direction, counted from the defect's lowest form (a form is a relaxed local minimum), at a fixed charge and spin. As for diffusion in equilibrium, the path needn't pass through that form, though a guest that starts there has to get out of it first. The guest may take a host atom's site while that atom stays beside it (within 3.3 Å for the lowest form, unless the path has a lower one, and about 4.7 Å on the way, or 0.3 Å more in the larger cell). It leaves out the energy to form the defect, and any trapping at others. That path is r²SCAN's, for travel in all three dimensions. A rough first look in r²SCAN tried the charges +3, +1 and −1. This one was taken as the lowest of those over part of the gap. It needn't be the stable one at a given Fermi level.", "in_every_method": "The structures are r²SCAN's, in fixed supercells on the host's r²SCAN lattice, and the other methods' values are at those. A method shares the doubts of those that it builds on. There is no zero-point, thermal or spin–orbit term, and the two functionals have no added dispersion term. The values are for supercells with no spin polarisation, and a state with opposite moments on two parts of the defect can be lower. A charged cell has a uniform background, and no correction, which would nearly cancel in a barrier.", "check_against_measurements": "Only the two functionals were set against measurements of anything like this defect. The search can miss a lower form or path, which no later method would mend, and a measured barrier can include trapping or be along a harder direction.", "methods": [{"method": "r²SCAN", "program": "dft", "how": "Plane-wave PAW DFT, on the host's r²SCAN lattice, with the supercell fixed and all atoms free. Forms were relaxed from many starts and joined by climbing-image elastic bands, in r²SCAN at 420 eV, in 64 sites with 2×2×2 k-points. The search then went on from its low forms and hops in 128 sites with one mean-value k-point. In all it took 121 relaxations and 84 bands in r²SCAN. r²SCAN's barrier is from single points on the deciding structures, at 520 eV with 2×2×2 k-points. Those runs were made earlier, and aren't among the times below.", "known_error": "It missed 10 loosely measured barriers of interstitials, most in nitrides, by 0.43 eV on average (at worst 1.15 too low).", "barrier_eV": 0.73}, {"method": "HSE06", "program": "dft", "how": "r²SCAN's value, plus the change from r²SCAN to HSE06 in self-consistent single points, in 64 sites at 520 eV with 2×2×2 k-points.", "known_error": "With its own structures it did about as well as r²SCAN on those.", "barrier_eV": 0.83}, {"method": "RPA+ on r²SCAN's orbitals", "program": "dft", "how": "r²SCAN's value, plus the change from r²SCAN to exact exchange with random-phase correlation and a local short-range correction, evaluated once on r²SCAN's orbitals. That is for the whole cell of 64 sites at 500 eV, without the cores' correlation, at the one k-point (½, ½, 0).", "known_error": "It wasn't checked on this sort of defect, and was no nearer than r²SCAN to other guests' measured barriers. Another k-point moved its change by up to 0.24 eV in a test with a small gap, and by 0.03 or less in four others.", "barrier_eV": 0.63, "each_run_with_its_scf": ["75.8 minutes on 32 vCPUs, with 42 GiB", "69.9 minutes on 32 vCPUs, with 42 GiB"]}, {"method": "RPA+ on HSE06's orbitals", "program": "dft", "how": "HSE06's value, plus the change from HSE06 to exact exchange with random-phase correlation and a local short-range correction, evaluated once on HSE06's orbitals. That is for the whole cell of 64 sites at 500 eV, without the cores' correlation, at the one k-point (½, ½, 0).", "known_error": "It wasn't checked on this sort of defect, and was no nearer than r²SCAN to other guests' measured barriers. Other k-points moved its change by up to 0.05 eV in five hops in Si and Ge.", "barrier_eV": 0.62, "each_run_with_its_scf": ["83.2 minutes on 60 vCPUs, with 51 GiB", "90.8 minutes on 60 vCPUs, with 51 GiB"]}, {"method": "CCSD(T) embedded in RPA+", "program": "dft", "how": "The value in RPA+ on HSE06's orbitals, plus the change when coupled cluster with singles, doubles and perturbative triples replaces it for a region around the defect, in the same cell and at the same k-point. It keeps about 8 to 11 virtual natural orbitals for each occupied one, with an MP2 correction for more. The rest of the crystal stays in RPA+.", "known_error": "It wasn't checked on this sort of defect, and was no nearer than r²SCAN to other guests' measured barriers. A larger region or more virtual orbitals moved it by up to 0.03 eV in five simple closed-shell hops.", "why_null": "It wasn't run, since a region of whole shells, with all the nearest neighbours of the atoms that change, would have over about 48 occupied orbitals, the limit that was set for these machines' memory.", "barrier_eV": null}], "structures": {"about": "r²SCAN's places in the smaller cell, in Å, of the atoms near the change, at the minimum and then at the saddle, where like atoms are paired by nearness. The saddle needn't lie beside the minimum, so the arrows needn't show a single hop, and an atom's periodic image may be nearer to the guest than the place that is shown.", "unit_cell_ang": [[6.557, 0.0, 0.0], [0.0, 6.557, 0.0], [0.0, 0.0, 6.557]], "supercell_ang": [[0.0, 0.0, 13.115], [13.115, 0.0, 0.0], [0.0, 13.115, 0.0]], "atoms": ["B 0.00 0.00 0.00 → 0.65 -0.39 0.97", "Cd -1.24 1.23 1.24 → -1.32 0.24 0.34", "Te -2.74 2.74 2.74 → -2.28 2.17 2.03", "Te 1.25 -1.25 1.51 → 1.97 -1.53 2.12", "Te -1.51 -1.25 -1.25 → -2.28 -1.45 -1.58", "Te 1.25 1.51 -1.25 → 1.34 1.61 -1.03", "Cd -3.41 0.30 -2.90 → -3.74 0.40 -3.16", "Cd -3.83 3.83 0.30 → -3.74 3.75 0.19", "Cd -3.41 -2.90 0.30 → -3.69 -3.07 0.27", "Cd -3.83 0.30 3.83 → -3.69 0.32 3.66", "Cd -0.14 -3.02 -3.02 → -0.31 -2.93 -3.00", "Cd -0.30 3.83 3.83 → -0.31 3.58 3.52", "Cd 3.02 -3.02 0.14 → 3.29 -3.21 0.01", "Cd -0.30 -2.90 3.40 → -0.24 -3.01 3.59", "Cd 2.91 0.30 3.41 → 3.29 0.57 3.80"]}, "run_times": ["r²SCAN single point, in the DFT code, 2 runs (65 atoms): 64 to 69 s each on 16 vCPUs (AMD EPYC).", "HSE06 single point, in the DFT code, 2 runs (65 atoms): 386 to 420 s each on 16 vCPUs (AMD EPYC).", "RPA+ single point on r²SCAN's orbitals, in the DFT code, 2 runs (65 atoms): 4,197 to 4,553 s each on 32 vCPUs (AMD EPYC).", "RPA+ single point on HSE06's orbitals, in the DFT code, 2 runs (65 atoms): 4,995 to 5,453 s each on 60 vCPUs (Intel Xeon)."]}